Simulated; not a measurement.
{"material": "amorphous SiO₂/largely crystalline HfO₂ with an oxide layer of 75% Sr and 25% Ga", "family": "dipole layers between amorphous silica and largely crystalline hafnia", "design": {"dopant": "Sr", "codopant": "Ga", "share": 25}, "added_cations_1e14_per_cm2": {"Ga": 1.81, "Sr": 5.44}, "method": "Learned potentials made this structure. NEP89 quenched the two films, and PET-MAD relaxed them, and then, with every mass set to 25 u, melted the middle of the stack at 5000 K, held it at 3200 K for 4.5 ps, cooled it to 1400 K in 9 ps and then to 100 K, and relaxed it. r²SCAN at 500 eV (PAW, Γ point, dipole correction) then relaxed it for up to 12 steps, towards 0.12 eV/Å. Atoms tagged 0 stayed where the potentials put them, and those tagged 2 moved as one body. The undoped stacks' and crystalline oxides' values were calculated beforehand in the DFT code, with the same PAW files. A threshold shift is the vacuum step of a blank, which is the same stack with a layer of HfO₂, less this stack's.", "check_against_measurements": "This method missed its check: for six elements, differences between mean shifts were 0.32 V off, where 0.25 was allowed and predicting no change gives 0.44. That supports a large change's direction, and not its size. The other quantities are unchecked. No measured shift was compared for Ga. Measured with Sr alone, in other stacks: the most negative of five caps of unknown dose (Kirsch et al., Applied Physics Letters, 2008), whose shifts were 0.25 to 0.6 V in size (Sivasubramani et al., VLSI Symposium 2007).", "limits": "There is no silicon channel, gate metal or fixed charge, and the layer was put at the interface by hand. The potentials have no explicit long-range electrostatics. PET-MAD's energies favour large dipoles more than r²SCAN's do, so it probably exaggerates differences between layers. The slab's free faces can set its gap. The melt's height is fixed by an assumed volume for each oxide, which the added thickness mostly repeats.", "note": "This is one small glass. Its step scatters from glass to glass by 0.6 to 1.2 V, depending on the layer, so only the mean of many is a prediction. A state's shares are as the DFT code divides it among the atoms, and another division would give other shares.", "zero_of_the_shifts": "The blank only adds HfO₂ to HfO₂, which should shift nothing, yet its vacuum step lies 0.26 ± 0.05 V from that of the stack with no layer, for an unknown cause. So the zero of these shifts is unsure by about that much, and those from the blank were mostly more negative than the measured ones.", "threshold_shift_of_all_cells_V": {"mean": -0.777, "standard_error": 0.074, "cells": 128, "mean_from_the_stack_with_no_layer": -0.512}, "r2SCAN": {"vacuum_step_hafnia_less_silica_eV": -1.385, "slab_gap_eV": 3.463, "highest_filled_state_shares": {"O": 0.95, "Si": 0.02, "Hf": 0.01, "Sr": 0.03, "Ga": 0.0}, "lowest_empty_state_shares": {"O": 0.39, "Si": 0.0, "Hf": 0.61, "Sr": 0.0, "Ga": 0.0}, "threshold_shift_V": -0.185, "largest_force_left_eV_per_angstrom": 0.09, "dopants": {"Ga": {"effective_coordination_number": 3.79, "oxygen_bond_angstrom": 1.837, "share_of_its_oxygens_on_Si": 0.12, "share_of_its_oxygens_on_Hf": 0.88}, "Sr": {"effective_coordination_number": 4.5, "oxygen_bond_angstrom": 2.503, "share_of_its_oxygens_on_Si": 0.58, "share_of_its_oxygens_on_Hf": 0.47}}, "Si_O_Si_bridges": 42, "oxygens_on_one_Si": 12, "O_O_bonds": 0}, "structure_from_the_learned_potentials": {"cell_angstrom": [10.5, 10.5, 29.0], "elements": "O Si Si O O Si Si O O Si O O O O O O Si Si O O O O O Si O O O O O Si O O Si Si Si O O O O O Si O Si O O Si O Si O O O O O O Si Si Si O Si O Si O O O O O Si Si Si O O O O O O O Hf O O Hf Hf O Hf O Hf O O Hf O O O Hf O O Hf O Hf O O Hf O O O O Hf O O O Hf Hf O O O Hf O Hf O Hf O O O Hf O Hf O Hf O O O Hf O O Hf O O Hf O Hf O O O Hf O O Sr O O O O Sr Sr O Ga Sr O Sr O Ga O Sr O", "tags": "01110110100100100000110011110000010110001101001101000110001101001101100012212112121121211212222111121122221221122221211121122112121112212211212211111111111111111", "positions_angstrom": [[3.617, 1.126, 7.359], [10.492, 0.519, 11.858], [6.633, 2.927, 13.496], [9.532, 0.592, 13.121], [2.63, 7.328, 5.532], [3.817, 3.797, 12.69], [2.83, 1.236, 11.436], [6.095, 4.151, 5.769], [0.304, 5.935, 15.161], [1.507, 3.139, 6.155], [9.418, 0.23, 5.986], [9.34, 7.731, 10.67], [2.141, 4.634, 5.916], [0.182, 6.115, 5.978], [5.854, 2.653, 10.091], [10.441, 2.784, 5.823], [6.279, 2.517, 5.959], [1.749, 6.162, 6.308], [7.219, 9.412, 6.838], [8.988, 1.961, 7.909], [10.065, 1.115, 10.364], [7.274, 2.294, 12.119], [2.459, 2.173, 5.258], [8.832, 9.543, 6.939], [5.376, 3.932, 13.213], [4.946, 8.089, 11.203], [0.888, 6.785, 12.019], [1.61, 7.995, 9.864], [9.32, 8.074, 6.542], [2.61, 7.685, 8.628], [4.846, 8.746, 6.299], [6.202, 2.205, 7.558], [6.778, 5.261, 6.76], [9.988, 7.377, 15.492], [9.443, 6.507, 6.914], [7.598, 0.812, 9.835], [5.886, 0.142, 11.53], [1.699, 2.822, 7.75], [9.465, 6.393, 8.546], [7.808, 2.2, 5.508], [0.447, 7.995, 11.078], [3.382, 4.611, 11.409], [3.26, 8.761, 6.075], [2.812, 4.122, 13.95], [5.09, 1.649, 5.243], [9.194, 1.832, 6.284], [2.761, 1.701, 9.861], [4.751, 9.537, 12.009], [9.324, 9.931, 8.437], [6.912, 6.525, 10.16], [3.969, 6.852, 8.941], [2.619, 8.9, 7.553], [6.53, 4.688, 8.259], [0.475, 9.477, 11.673], [6.615, 1.473, 10.915], [3.077, 2.262, 8.386], [6.088, 8.315, 7.205], [6.265, 6.781, 6.715], [8.623, 6.385, 10.006], [9.171, 5.095, 10.741], [3.602, 1.123, 5.728], [3.789, 2.159, 12.341], [8.343, 5.433, 6.415], [1.749, 6.509, 7.916], [1.368, 1.37, 12.111], [8.848, 7.588, 14.356], [5.746, 3.326, 8.636], [9.038, 0.869, 9.15], [5.444, 7.303, 9.891], [5.972, 8.356, 8.838], [3.092, 10.142, 5.225], [4.138, 3.494, 8.486], [6.859, 7.912, 18.085], [0.284, 7.921, 21.751], [0.333, 9.672, 23.706], [8.231, 2.31, 16.581], [1.699, 9.671, 22.231], [4.384, 6.448, 19.247], [6.65, 4.585, 18.074], [6.948, 2.664, 22.25], [0.344, 7.912, 19.657], [5.536, 0.919, 21.761], [7.941, 2.831, 18.426], [3.679, 4.093, 18.852], [9.539, 4.415, 23.342], [0.987, 0.769, 17.978], [8.392, 9.668, 23.771], [0.066, 4.437, 19.576], [9.15, 4.431, 18.046], [8.059, 4.414, 21.963], [4.845, 9.247, 13.567], [6.948, 6.165, 22.249], [3.134, 9.669, 23.766], [8.393, 6.168, 23.771], [1.698, 2.67, 22.228], [6.706, 9.7, 20.15], [5.623, 7.973, 19.668], [1.264, 4.501, 17.919], [9.243, 7.12, 16.969], [6.951, 9.666, 22.245], [1.359, 9.742, 20.148], [2.913, 5.956, 16.319], [5.578, 2.664, 23.722], [5.532, 4.414, 21.763], [1.698, 6.171, 22.231], [2.814, 7.921, 21.947], [9.498, 6.322, 19.698], [8.062, 7.916, 21.958], [9.538, 7.917, 23.341], [5.406, 4.604, 19.618], [6.78, 6.187, 20.137], [5.533, 7.91, 21.763], [8.392, 2.664, 23.775], [9.54, 0.918, 23.34], [5.578, 6.162, 23.722], [2.551, 9.914, 18.209], [0.282, 4.419, 21.75], [5.342, 0.714, 19.565], [8.481, 9.989, 16.094], [8.581, 0.925, 18.788], [0.335, 2.67, 23.707], [1.723, 4.364, 15.574], [6.316, 2.647, 19.914], [4.281, 4.418, 23.343], [5.577, 9.666, 23.712], [2.678, 5.969, 18.26], [1.506, 6.052, 20.101], [2.816, 0.918, 21.945], [9.385, 2.812, 19.942], [4.281, 7.917, 23.343], [1.848, 7.906, 18.278], [9.535, 9.242, 19.069], [10.396, 0.891, 19.638], [2.812, 4.423, 21.947], [0.334, 6.168, 23.708], [7.89, 9.758, 17.856], [0.287, 0.924, 21.749], [4.282, 0.917, 23.342], [3.606, 1.241, 18.685], [1.398, 2.653, 19.951], [8.065, 0.917, 21.955], [8.1, 6.18, 18.266], [3.135, 2.669, 23.758], [3.135, 6.171, 23.763], [1.398, 5.045, 10.341], [6.211, 0.544, 17.823], [4.233, 9.391, 19.351], [3.124, 9.854, 16.386], [0.584, 8.568, 15.52], [7.55, 9.806, 13.891], [4.568, 1.273, 15.931], [2.641, 2.771, 16.496], [2.466, 2.725, 18.335], [0.156, 0.456, 15.512], [3.346, 10.195, 11.494], [2.798, 7.983, 14.814], [6.346, 1.695, 14.458], [8.928, 3.228, 15.276], [7.839, 3.935, 14.051], [9.382, 5.684, 13.064], [0.164, 3.122, 15.049]]}, "structure_after_r2SCAN": {"cell_angstrom": [10.5, 10.5, 29.0], "elements": "O Si Si O O Si Si O O Si O O O O O O Si Si O O O O O Si O O O O O Si O O Si Si Si O O O O O Si O Si O O Si O Si O O O O O O Si Si Si O Si O Si O O O O O Si Si Si O O O O O O O Hf O O Hf Hf O Hf O Hf O O Hf O O O Hf O O Hf O Hf O O Hf O O O O Hf O O O Hf Hf O O O Hf O Hf O Hf O O O Hf O Hf O Hf O O O Hf O O Hf O O Hf O Hf O O O Hf O O Sr O O O O Sr Sr O Ga Sr O Sr O Ga O Sr O", "tags": "01110110100100100000110011110000010110001101001101000110001101001101100012212112121121211212222111121122221221122221211121122112121112212211212211111111111111111", "positions_angstrom": [[3.617, 1.126, 7.359], [10.506, 0.584, 11.822], [6.74, 2.996, 13.327], [9.584, 0.711, 13.102], [2.63, 7.328, 5.532], [3.865, 3.862, 12.617], [2.871, 1.255, 11.44], [6.095, 4.151, 5.769], [0.314, 6.082, 15.186], [1.507, 3.139, 6.155], [9.418, 0.23, 5.986], [9.324, 7.774, 10.644], [2.141, 4.634, 5.916], [0.182, 6.115, 5.978], [5.828, 2.63, 10.074], [10.441, 2.784, 5.823], [6.279, 2.517, 5.959], [1.749, 6.162, 6.308], [7.219, 9.412, 6.838], [8.988, 1.961, 7.909], [10.06, 1.176, 10.341], [7.373, 2.314, 11.979], [2.459, 2.173, 5.258], [8.832, 9.543, 6.939], [5.453, 3.978, 13.075], [4.934, 8.099, 11.18], [0.859, 6.845, 11.998], [1.612, 8.028, 9.852], [9.32, 8.074, 6.542], [2.61, 7.685, 8.628], [4.846, 8.746, 6.299], [6.202, 2.205, 7.558], [6.778, 5.261, 6.76], [10.162, 7.596, 15.515], [9.443, 6.507, 6.914], [7.589, 0.772, 9.769], [5.904, 0.156, 11.478], [1.699, 2.822, 7.75], [9.465, 6.393, 8.546], [7.808, 2.2, 5.508], [0.435, 8.044, 11.043], [3.407, 4.653, 11.329], [3.26, 8.761, 6.075], [2.894, 4.229, 13.89], [5.09, 1.649, 5.243], [9.194, 1.832, 6.284], [2.793, 1.668, 9.857], [4.811, 9.544, 11.992], [9.324, 9.931, 8.437], [6.91, 6.526, 10.156], [3.969, 6.852, 8.941], [2.619, 8.9, 7.553], [6.53, 4.688, 8.259], [0.444, 9.535, 11.614], [6.64, 1.46, 10.849], [3.077, 2.262, 8.386], [6.088, 8.315, 7.205], [6.265, 6.781, 6.715], [8.621, 6.403, 10.005], [9.187, 5.148, 10.782], [3.602, 1.123, 5.728], [3.801, 2.211, 12.337], [8.343, 5.433, 6.415], [1.749, 6.509, 7.916], [1.402, 1.395, 12.1], [8.865, 7.762, 14.55], [5.746, 3.326, 8.636], [9.042, 0.87, 9.133], [5.436, 7.296, 9.879], [5.972, 8.356, 8.838], [3.092, 10.142, 5.225], [4.138, 3.494, 8.486], [7.061, 8.249, 17.949], [0.445, 8.259, 21.614], [0.494, 10.01, 23.569], [7.905, 2.835, 16.466], [1.86, 10.009, 22.094], [4.566, 6.797, 19.024], [6.802, 5.001, 17.99], [7.109, 3.002, 22.112], [0.471, 8.236, 19.473], [5.698, 1.257, 21.624], [8.071, 3.229, 18.337], [3.822, 4.421, 18.751], [9.7, 4.753, 23.204], [1.158, 1.091, 17.877], [8.553, 10.006, 23.634], [0.216, 4.761, 19.477], [9.31, 4.79, 17.945], [8.22, 4.752, 21.826], [4.998, 9.253, 13.54], [7.109, 6.503, 22.112], [3.296, 10.007, 23.628], [8.554, 6.506, 23.634], [1.86, 3.008, 22.091], [6.883, 10.032, 20.016], [5.8, 8.313, 19.523], [1.409, 4.786, 17.818], [9.652, 7.567, 17.13], [7.112, 10.004, 22.108], [1.538, 10.04, 20.003], [3.018, 6.163, 16.183], [5.739, 3.002, 23.585], [5.693, 4.752, 21.626], [1.859, 6.509, 22.094], [2.975, 8.259, 21.81], [9.633, 6.638, 19.682], [8.223, 8.254, 21.821], [9.699, 8.255, 23.204], [5.542, 4.968, 19.491], [6.937, 6.548, 20.018], [5.694, 8.248, 21.625], [8.553, 3.002, 23.638], [9.701, 1.255, 23.203], [5.74, 6.5, 23.585], [2.722, 10.238, 18.113], [0.443, 4.757, 21.613], [5.512, 1.031, 19.437], [8.782, 10.39, 16.028], [8.787, 1.343, 18.529], [0.496, 3.008, 23.57], [1.787, 4.556, 15.508], [6.467, 2.986, 19.76], [4.442, 4.756, 23.206], [5.738, 10.004, 23.575], [2.821, 6.276, 18.124], [1.666, 6.398, 19.954], [2.977, 1.256, 21.808], [9.552, 3.141, 19.854], [4.442, 8.255, 23.206], [2.009, 8.231, 18.117], [9.655, 9.666, 19.111], [10.54, 1.214, 19.512], [2.973, 4.761, 21.81], [0.495, 6.506, 23.571], [8.101, 10.118, 17.751], [0.448, 1.262, 21.612], [4.443, 1.255, 23.205], [3.781, 1.568, 18.582], [1.574, 2.982, 19.86], [8.226, 1.254, 21.818], [8.279, 6.534, 18.215], [3.296, 3.007, 23.621], [3.296, 6.509, 23.626], [1.349, 5.08, 10.352], [6.343, 0.761, 17.698], [4.398, 9.713, 19.231], [3.216, 10.226, 16.252], [0.791, 8.724, 15.29], [7.655, 9.966, 13.945], [4.74, 1.649, 15.887], [2.77, 3.037, 16.424], [2.617, 3.033, 18.257], [0.539, 0.632, 15.334], [3.377, 10.215, 11.57], [3.051, 8.208, 14.776], [6.463, 1.763, 14.294], [8.959, 3.276, 15.15], [7.96, 3.994, 13.838], [9.331, 5.931, 13.094], [0.214, 3.227, 15.101]]}, "run_times": ["melt and quench of 2 cells with the learned potential PET-MAD, 64 runs (161 atoms): 2,079 to 7,228 s each on 4 vCPUs (AMD EPYC, Intel Xeon).", "r²SCAN relaxation, 128 runs (161 atoms): 100 to 903 s each on 16 vCPUs (AMD EPYC, Intel Xeon).", "HSE06 single point, 4 runs (161 atoms): 386 to 603 s each on 16 vCPUs (AMD EPYC)."]}